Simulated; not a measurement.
{"formula": "Cs3LaSb2O6", "space_group": "P-3m1", "property": "band gap", "method": {"name": "HSE06, without phonons or spin–orbit coupling, but for the values that name the coupling", "program": "dft", "known_error": "In our tests on crystals other than halides to which it gave 4 to 6 eV, HSE06 missed 14 measured band gaps by 0.4 eV on average, nearly always too narrow, and 28 edges of absorption by as much, either way."}, "notes": ["The change that spin–orbit coupling makes to the gap is from HSE06 made self-consistent with it."], "structure": {"cell": {"a": 6.403, "c": 7.954}, "sites": [["Cs", "1a", 0, 0, 0], ["Cs", "2d", "1/3", "2/3", 0.3327], ["La", "1b", 0, 0, 0.5], ["Sb", "2d", "1/3", "2/3", 0.7914], ["O", "6i", 0.1784, 0.8216, 0.6772]], "relaxed_in": "r²SCAN", "starting_structure": "a calculated one from the Alexandria database"}, "values": {"band_gap_eV": 4.05, "gap_type": "indirect, but nearly direct", "valence_top_at": "Γ", "conduction_bottom_at": "K", "least_direct_gap_eV": 4.07, "least_direct_gap_at": "Γ", "band_gap_with_spin_orbit_eV": 4.02, "gap_type_with_spin_orbit": "direct, or nearly so", "least_direct_gap_with_spin_orbit_eV": 4.02}, "ground_state": {"method": "r²SCAN", "program": "dft", "energy_above_hull_meV_per_atom": 0, "band_gap_eV": 3.42, "band_gap_with_spin_orbit_eV": 3.37, "magnetic_order": "none"}, "run_times": {"this_property": ["HSE06 single point with band energies (12 atoms, 18 k-points, bands at 4 k-points): 15 s on 16 vCPUs (AMD EPYC).", "HSE06 single point (12 atoms, 18 k-points): 7 s on 16 vCPUs (AMD EPYC).", "HSE06+SOC single point (12 atoms, 18 k-points): 27 s on 16 vCPUs (AMD EPYC).", "Together these used 13 vCPU-minutes."]}}